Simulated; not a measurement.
{"formula": "In2MoO6", "space_group": "P4_2/mnm", "property": "point defect", "of": {"defect": "V on In's site"}, "method": {"name": "HSE06 supercell at one k-point, with the atoms held where r²SCAN left them after a search in PBEsol, and corrected for its size", "program": "VASP 6.6.1, with our DFT code for the band gap and the permittivities, and pydefect 0.10.1 for the correction", "known_error": "Twelve levels of V to Ni in five semiconductors, none an oxide or halide, lay 0.2 eV too near the valence band on average and up to 0.75."}, "notes": ["Charges from +2 to 0 were calculated, in a supercell of 72 atoms whose images lie 9.6 Å apart. There, at one mean-value k-point, away from Γ, VASP relaxed 14 defect structures with PBEsol, and then, with r²SCAN, the best at each charge that the defect held. A relaxation stops, often at its first step in the second functional, once it is predicted to gain under 4 meV more in the first or 8 meV in the second, and that gain is counted. One that runs out of steps may have up to 50 meV left. The size correction (after Kumagai and Oba) uses a static permittivity of 38 to 40 by axis.", "Where V has a partly filled d or f shell, its levels are less sure, since its structures and spins come from semilocal functionals, and a hybrid too can misplace such a shell.", "Only the nearest neighbours are listed, so longer bonds may be left out.", "The remaining notes are on the crystal's structure and ground state.", "The gap in r²SCAN is typically 20 to 30% too narrow, by our tests."], "caution": "Some of these results are doubtful; see the notes after them.", "values": {"host_band_gap_eV": 2.32, "stable_charges": [2, 1, 0], "further_charges_may_be_stable": true, "transition_levels": [{"charges": "+2/+1", "above_valence_band_eV": 2.27, "below_conduction_band_eV": 0.04}, {"charges": "+1/0", "above_valence_band_eV": null, "below_conduction_band_eV": null}]}, "structure": {"cell": {"a": 4.815, "c": 9.549}, "sites": [["In", "4e", 0, 0, 0.3354], ["Mo", "2a", 0, 0, 0], ["O", "4f", 0.2827, 0.2827, 0], ["O", "8j", 0.3118, 0.3118, 0.3505]], "relaxed_in": "r²SCAN", "starting_structure": "a calculated one from the Alexandria database"}, "ground_state": {"method": "r²SCAN", "program": "our DFT code", "energy_above_hull_meV_per_atom": 79, "magnetic_order": "none"}, "notes_on_the_results": {"notes": ["VASP then ran HSE06 on two of the defect's structures and on the perfect cell, with the atoms held. Those are the states that were stable in r²SCAN or might become so, with any other spin that lay lowest in PBEsol but that neither of the two could hold, and the hybrid hasn't tested any other charge. The valence-band top is the perfect cell's highest level, moved by r²SCAN's step from its k-point to the true top, and the gap of 2.3 eV is HSE06's by our DFT code.", "As the Fermi level rises through the gap, the defect's charge goes from +2 to +1, then 0. (+2/+1) lies 2.27 eV above the valence-band top and 0.04 eV below the conduction-band bottom. (+1/0) isn't settled: at a charge of 0, a further electron may well be held like the one before it, but this method can't show by how much. It isn't known whether the defect can turn negative.", "Counting from the valence-band top, the study from r²SCAN's energies, in the same gap, has (+2/+1) at 2.11 eV; (+1/0) not settled. That study's energy at a charge of +1 isn't plain r²SCAN's, whose self-interaction tends to spread a carrier. The trapped electron's energy is taken from its orbital, as calculated in the same structure without that carrier.", "At a charge of +2, it has 6 O at 1.71 to 2.30 Å, where In had 6 O at 2.13 to 2.19 Å, and lies 0.3 Å off the site. At a charge of +1, with one unpaired electron and 79% of the atoms' spin on one Mo, it has 6 O at 1.76 to 2.29 Å, where In had 6 O at 2.13 to 2.19 Å, and lies 0.3 Å off the site.", "At a charge of +2, HSE06 leaves a force of 1.2 eV/Å, net of any in the perfect cell, on an atom, so that state might gain up to some tenths of an eV by relaxing."]}, "run_times": {"this_property": ["Our DFT code, r²SCAN single point (18 atoms, 75 k-points): 8 s on 4 vCPUs (Intel Xeon 6975P-C).", "Our DFT code, HSE06 single point (18 atoms, 64 k-points): 39 s on 16 vCPUs (AMD EPYC).", "Our DFT code, r²SCAN single point with band energies (18 atoms, 108 k-points, bands at 4 k-points): 12 s on 4 vCPUs (AMD EPYC).", "Our DFT code, r²SCAN DFPT Γ-point phonons, permittivity and Born charges with their ground state (18 atoms, 100 k-points, further k-points of its own for the field's response): 76 s on 16 vCPUs (AMD EPYC).", "pydefect, finite-size charge corrections, 18 runs: 2 to 6 s each on 4 vCPUs, summing to 53 s.", "Its runs, timed or not, include those on the perfect crystal, and the semilocal search for the defect's structures."]}}